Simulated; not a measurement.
{"property": "capture of carriers at a defect's level", "host": "wurtzite AlN", "formula": "AlN", "space_group": "P6_3mc", "defect": "B on a site of Al next to a vacancy of N", "symbol": "B_Al–v_N", "level": "(0/-1)", "series": ["Capture at the levels of B_Al–v_N in wurtzite AlN", "Capture at the (0/-1) level of B_Al in wurtzite AlN, alone and with a neighbouring defect", "Capture at the (0/-1) level of v_N in wurtzite AlN, alone and with a neighbouring defect"], "method": "Every value is calculated by DFT, and not measured, in our plane-wave PAW DFT code. Each is under its method's name: the screened hybrid HSE06; DD-r²SCAN, which is r²SCAN with a share of 1/ε∞ = 0.236 of unscreened exact exchange; the middle-range hybrid HISS; or plain r²SCAN, whose gap is too narrow. The cell has 160 sites, on r²SCAN's lattice, with one mean-value k-point and smooth cutoffs centred on 480 eV (HSE06 and HISS) and 510 eV (DD-r²SCAN and r²SCAN). Each charge's start came from a search of many sites, shapes and spins in r²SCAN and HSE06, on an earlier build. HSE06 relaxed those starts. To find two states that a downhill path joins, one charge's structure is then given the other charge and relaxed. Each method relaxed both states at those spins, and followed each along the line through the minima, with closed shells kept unpolarised. Lower electronic states were searched for at both minima's structures, and not at the other points. The points take a looser SCF tolerance than the default, which moved a test's energy by under 0.2 meV. Where the carrier leaves its orbital on the defect, the difference of the two curves is extended as a straight line. Levels have Kumagai and Oba's correction (Phys. Rev. B 89, 195205), and count from that method's own band edges. The ions beyond the cell are added, as a second vibration that a point charge displaces, to the relaxation energies, Huang–Rhys factors, light, barriers and cross-sections. Cross-sections follow Alkauskas, Yan and Van de Walle (Phys. Rev. B 90, 075202), on each method's anharmonic curves. All take HSE06's electron–phonon coupling with the bands within 26 meV of the edge, uncorrected for the cell's charge, and a point charge's Sommerfeld factor at HSE06's harmonic mean mass. That analysis is by our own code. There is no spin–orbit coupling, dispersion term, vibrational entropy or narrowing of the gap by vibrations.", "lab_check": {"result": "This kind missed most of the marks that were set before it was compared with measurements. Only its levels passed. The figures are HSE06's, mostly for Si, Ge and GaN, and no gate oxide or silicon nitride was checked.", "levels": "Passed in HSE06 and DD-r²SCAN, and missed in the other two. 55 of 57 were found, and missed by 0.13 eV on average (10% of the gap), and by up to 0.67. DD-r²SCAN's missed by 0.13, HISS's by 0.18 and r²SCAN's by 0.28. Differences within a host missed by 0.14 eV, which is 90% of their mean size, though those over 0.2 eV had the right sign in 93% of pairs. The only three in oxides (Ga₂O₃ and ZnO) were all about 0.4 eV too shallow (34 to 71% of their depth). HSE06's gaps of GaN and AlN are 8% too narrow, and the other hybrids' 5 to 16% too wide. Oxides' gaps may be further off.", "relaxation_energies": "Missed. 20 were too large by 0.17 eV on average (53% of the measured mean), as an offset and not a factor, and the other hybrids' were larger still. In GaN about 0.07 eV of that comes from how the measured ones are defined. Changes within a host were good to 28%, and those over 0.1 eV had the right sign in 96% of pairs. Ten phonon energies were 37% too low, largely as they leave out the ions beyond the cell.", "light": "Missed. All 16 energies were too low, by 0.45 eV on average (17%; DD-r²SCAN's missed by 12% and HISS's by 11%) and by up to 1.3 in ZnO, though changes over 0.2 eV within a host all had the right sign. Ten widths in GaN were within 11% on average, but their order was unreliable.", "cross_sections": "Missed badly. 30 of 44 got a value. The 16 that release under three times their relaxation energy were off by a median factor of 10, and by up to 10⁵. The other 14 were off by a median factor of about 6,000, and by up to 10¹⁰ or more, nearly all too low, as were all 7 at attractive centres.", "barriers": "Missed. The cross-sections' own had a value for only 11, which missed by 0.02 eV on average, or as much as their size. Of the 16 classical barriers on the curves, 8 were under 0.1 eV, and the rest were 0.12 to 2.3 eV. So a high barrier or a small cross-section here doesn't show that the real capture is slow."}, "known_error": "A random sample, of 69 levels of 25 defects, was repeated in HSE06 in a cell about twice as large, at one k-point. In gaps over 2 eV the levels moved by 0.3% of the gap on average, the relaxation energies by 1.5% of their mean and the barriers by 5% of theirs. In narrower gaps those were 1.3%, 7% and 27%, the last mostly in a few cases. Cross-sections typically moved under twofold, but at worst by over 10⁵ (in Ge). By the later, fuller set of those repeats, about one in nine distances between the minima, and one in seven Huang–Rhys factors, moved by 10% or more. Searching 26 crossings in all coordinates changed their barriers by about 20% of their mean, and lowered 5 by over 0.1 eV. In a small cell, VASP's HSE06 repeated 172 sums of the two relaxation energies to 0.3% of their mean in the wider gaps, and to 0.5% in the narrower. In one more it ended in another electronic state, and was 55% higher. A barrier that rests on an extended curve is rough. Searching 61 defects again, with three times the random moves, found a lower state at 7 of their 183 stable charges (4%).", "definitions": "Q is the mass-weighted distance along the straight line from the higher charge's minimum (x = 0) to the lower's (x = 1). A charge's relaxation energy is its energy at the other's structure above its own minimum. Its phonon energy is from the cell's curvature along Q about that minimum, and its Huang–Rhys factor counts the phonons in its relaxation. A barrier on the curves is the least classical energy at which the two states meet, with the carrier at its band's edge. Tunnelling or a crossing off the line can make a real activation energy far lower, and a repulsive centre's field adds to it. Marcus's is (released − λ)²/4λ, for the mean relaxation energy λ, where the two are within twofold. A capture is inverted if it releases more than the final charge's relaxation energy. Light's energies are vertical ones, between the level and that band's edge. They're given where they lie in the gap and both charges keep the carrier on the defect, and don't show that it glows. A width is at half height, for a Gaussian. It takes one vibration along the line for all those in the cell, and so is narrower than they would give wherever soft and stiff ones both take part. A cross-section is for direct capture by many phonons alone, into one final structure, and is the coefficient over √(3kT/m), with the density-of-states mass. It leaves out capture through excited or hydrogen-like states, other vibrations, Auger capture and light, so a real one can be far larger. The carrier is taken to be in its band, though many oxides trap holes by themselves. A host's atom between the sites, with an empty site beside it, has sometimes just swung aside by about 1 Å, with its bonds whole. A small v is a vacancy.", "notes_with_values_in_HSE06_unless_they_name_another_method": ["Some of these results are doubtful; see the notes after them."], "band_gap_eV": {"HSE06": 5.59, "DD-r²SCAN": 6.65, "HISS": 6.62, "r²SCAN": 4.91}, "level_above_valence_band_eV": {"HSE06": 4.73, "DD-r²SCAN": 5.28, "HISS": 5.24, "r²SCAN": 4.19}, "distance_between_the_minima_u½Å": {"HSE06": 4.62, "DD-r²SCAN": 4.63, "HISS": 4.69, "r²SCAN": 4.55}, "longest_move_of_an_atom_Å": {"HSE06": 0.96, "DD-r²SCAN": 0.97, "HISS": 0.97, "r²SCAN": 0.96}, "part_of_each_relaxation_energy_from_ions_beyond_the_cell_eV": 0.2, "states": [{"charge": 0, "net_spin_μB": 1, "structure_in_HSE06": "One B lies 0.31 Å from a 4-fold site of Al, with 3 N at 1.60 to 1.62 Å. A 4-fold site of N is empty, 2.20 Å from the B.", "relaxation_energy_eV": {"HSE06": 1.84, "DD-r²SCAN": 1.81, "HISS": 1.86, "r²SCAN": 1.77}, "phonon_energy_meV": {"HSE06": 71, "DD-r²SCAN": 69, "HISS": 71, "r²SCAN": 68}, "Huang_Rhys_factor": {"HSE06": 25.0, "DD-r²SCAN": 25.0, "HISS": 25.0, "r²SCAN": 25.0}}, {"charge": -1, "net_spin_μB": 0, "structure_in_HSE06": "One B lies 0.91 Å from a 4-fold site of Al, with 2 N at 1.53 to 1.54 Å and 2 Al at 2.31 to 2.38 Å. A 4-fold site of N is empty, 2.00 Å from the B.", "relaxation_energy_eV": {"HSE06": 1.28, "DD-r²SCAN": 1.5, "HISS": 1.56, "r²SCAN": 1.3}, "phonon_energy_meV": {"HSE06": 50, "DD-r²SCAN": 52, "HISS": 52, "r²SCAN": 50}, "Huang_Rhys_factor": {"HSE06": 23.0, "DD-r²SCAN": 27.0, "HISS": 28.0, "r²SCAN": 24.0}}], "electron_capture": {"reaction": "B_Al–v_N(0) + e⁻ → B_Al–v_N(-1)", "centre": "neutral", "energy_released_eV": {"HSE06": 0.86, "DD-r²SCAN": 1.37, "HISS": 1.38, "r²SCAN": 0.72}, "barrier_on_the_curves_eV": {"DD-r²SCAN": 0.02, "HISS": 0.03}, "Marcus's_barrier_eV": {"HSE06": 0.08, "DD-r²SCAN": 0.01, "HISS": 0.02, "r²SCAN": 0.11}, "absorbed_light_that_frees_the_carrier_eV": {"HSE06": 2.7, "DD-r²SCAN": 3.18, "HISS": 3.24, "r²SCAN": 2.48}, "doubts_on_the_cross_section": "With the coupling at B_Al–v_N(0) instead, HSE06 gives 1e-17 cm². A value over 1.4e-13 cm² passes what s-wave scattering allows at 300 K, so it only shows that the capture is very fast.", "direct_multiphonon_cross_section_at_300_K_cm²": {"HSE06": 2.9e-15, "DD-r²SCAN": 5e-13, "HISS": 3.8e-13, "r²SCAN": 2.4e-17}, "its_range_among_the_hybrids_in_decades": 2.2, "in_HSE06": {"coupling_eV_per_u½Å": 0.12, "coupling_taken_at": "B_Al–v_N(-1)", "Sommerfeld_factor_at_300_K": 1.0, "coefficient_at_300_K_cm³_per_s": 6.2e-08, "cross_section_cm²": {"150 K": 5.2e-17, "450 K": 1.1e-14}, "its_activation_energy_near_300_K_eV": 0.11}}, "hole_capture": {"reaction": "B_Al–v_N(-1) + h⁺ → B_Al–v_N(0)", "centre": "attractive", "energy_released_eV": {"HSE06": 4.73, "DD-r²SCAN": 5.28, "HISS": 5.24, "r²SCAN": 4.19}, "barrier_on_the_curves_eV": {"HSE06": "over 2.5", "DD-r²SCAN": "over 2.5", "HISS": "over 2.5", "r²SCAN": "over 2.5"}, "Marcus's_barrier_eV": {"HSE06": 1.61, "DD-r²SCAN": 1.99, "HISS": 1.82, "r²SCAN": 1.15}, "emitted_light_eV": {"HSE06": 2.89, "DD-r²SCAN": 3.47, "HISS": 3.38, "r²SCAN": 2.42}, "its_width_at_0_K_eV": {"HSE06": 0.49, "DD-r²SCAN": 0.5, "HISS": 0.5, "r²SCAN": 0.49}, "doubts_on_the_cross_section": "An attractive centre often captures much faster through its hydrogen-like states.", "direct_multiphonon_cross_section_at_300_K_cm²": {"HSE06": "under 1e-24", "DD-r²SCAN": "under 1e-24", "HISS": "under 1e-24", "r²SCAN": "under 1e-24"}, "in_HSE06": {"coupling_eV_per_u½Å": 0.017, "coupling_taken_at": "B_Al–v_N(0)", "Sommerfeld_factor_at_300_K": 16.0}}, "agreement_between_methods": {"the_level_lies": {"in the gap's upper half": "HSE06, DD-r²SCAN, HISS and r²SCAN"}, "the_lower_barrier_on_the_curves_is": {"the electron's": "HSE06, DD-r²SCAN, HISS and r²SCAN"}, "the_electron's_capture_is": {"not inverted": "HSE06, DD-r²SCAN, HISS and r²SCAN"}, "the_hole's_capture_is": {"inverted": "HSE06, DD-r²SCAN, HISS and r²SCAN"}, "range_of_λ_among_the_hybrids_as_percent_of_its_mean": 9}, "atoms_in_HSE06": {"orbital_that_takes_the_carrier": "By Löwdin's projections at x = 0.44 and one k-point, which can make like atoms differ, it has 37% on B1 (mostly p), 9% on Al1 (mostly p), 9% on Al3 (mostly p) and 8% on Al2 (mostly p), and 3% on the half of the atoms that is furthest from the defect.", "bonds_and_near_distances_that_change_most_Å_from_0_to_-1": ["N3–B1 1.621 → 2.948", "Al1–B1 3.321 → 2.307", "Al4–B1 3.023 → 2.376", "N4–Al1 1.903 → 2.059", "Al5–N3 1.932 → 1.799", "Al6–N3 1.942 → 1.813", "Al2–Al1 2.921 → 3.004", "Al2–Al3 2.913 → 2.834", "Al3–Al1 2.907 → 2.970"], "shortest_distances_between_a_vacancy's_neighbours_Å": ["Al–B 3.32 → 2.31 (3.11 in the perfect crystal)", "Al–Al 2.91 → 2.83 (3.07 in the perfect crystal)", "Al–Al 2.91 → 2.97 (3.07 in the perfect crystal)", "Al–Al 2.92 → 3.00 (3.11 in the perfect crystal)", "Al–B 3.36 → 3.36 (3.07 in the perfect crystal)", "Al–B 3.34 → 3.38 (3.11 in the perfect crystal)"], "columns": "atom | place at x = 0, in Å from the defect's middle | move to x = 1, in Å | moments at x = 0 and 1, in μB", "nearest_atoms": ["B1 | 0.89 0.52 0.37 | -0.83 0.41 0.25 | 0.38 0.00", "N1 | 0.74 0.43 1.96 | -0.13 0.07 0.03 | 0.06 0.00", "N2 | 0.73 2.00 -0.27 | -0.09 0.07 0.04 | 0.05 0.00", "N3 | 2.09 -0.38 -0.27 | 0.28 -0.23 -0.13 | 0.05 0.00", "Al1 | -2.41 0.29 0.15 | 0.24 0.17 0.11 | 0.06 0.00", "Al2 | -0.96 -2.25 0.15 | 0.06 -0.02 -0.05 | 0.06 0.00", "Al3 | -0.96 -0.55 -2.22 | 0.06 -0.06 0.02 | 0.05 0.00", "Al4 | -0.85 2.98 0.23 | -0.10 0.06 0.01 | 0.01 0.00", "Al5 | 2.15 -2.24 0.24 | 0.07 -0.06 -0.05 | 0.01 0.00", "Al6 | 2.16 -0.49 -2.21 | 0.06 -0.06 0.00 | 0.01 0.00", "N4 | -4.05 -0.53 -0.38 | 0.15 0.05 0.04 | 0.02 0.00"]}, "curves_in_HSE06": {"columns": "x | Q in u½Å | the cell's energy in eV above its own minimum, of B_Al–v_N(0) | of B_Al–v_N(-1). Brackets mark a point that the curve leaves out, as one charge's electrons are changing their state there or before it, and a dash one that wasn't obtained.", "points": ["-0.32 | -1.50 | 2.680 | (4.023)", "-0.26 | -1.21 | 1.462 | 2.793", "-0.19 | -0.88 | 0.627 | 1.919", "-0.15 | -0.68 | 0.324 | 1.578", "0.00 | 0.00 | 0.000 | 1.081", "0.11 | 0.51 | 0.094 | 0.998", "0.22 | 1.03 | 0.285 | 0.971", "0.33 | 1.54 | 0.492 | 0.919", "0.44 | 2.05 | 0.681 | 0.815", "0.56 | 2.57 | 0.843 | 0.655", "0.67 | 3.08 | 0.986 | 0.454", "0.78 | 3.59 | 1.138 | 0.242", "0.89 | 4.11 | 1.341 | 0.070", "1.00 | 4.62 | 1.642 | 0.000", "1.16 | 5.37 | 2.347 | 0.200", "1.27 | 5.89 | 3.081 | 0.628", "1.40 | 6.45 | 4.158 | 1.425", "1.52 | 7.01 | 5.579 | 2.625"]}, "host_crystal": {"primitive_cell_Å": ["3.1071 0.0000 0.0000", "-1.5536 2.6908 0.0000", "0.0000 0.0000 4.9789"], "supercell_matrix": [[-4, 0, 0], [1, -2, 2], [2, 5, 0]], "nearest_image_Å": 12.4, "means_over_directions_in_r²SCAN": {"optical_permittivity": 4.24, "static_permittivity": 8.23, "mean_longitudinal_optical_phonon_meV": 113}, "masses_of_one_band_and_valley_in_HSE06": {"electron": {"density_of_states": 0.3, "harmonic_mean": 0.3}, "hole": {"density_of_states": 1.6, "harmonic_mean": 0.64}}}, "notes_on_the_results": {"notes_with_values_in_HSE06_unless_they_name_another_method": ["At the other charge's structure B_Al–v_N(-1) has a lower electronic state than the one whose values are given: by 0.17 eV in HSE06 (net spin 2 μB), 0.34 eV in DD-r²SCAN (net spin 2 μB), 0.26 eV in HISS (net spin 2 μB) and 0.25 eV in r²SCAN (net spin 2 μB).", "In HSE06, DD-r²SCAN, HISS and r²SCAN an atom moves by over 0.6 Å, so one straight vibration describes the change only roughly.", "In r²SCAN the bound on the hole's barrier holds only on this straight line. Two parabolas with the mean relaxation energy would cross at under half that height, so a bent path may be far lower."]}, "run_times": ["HSE06 relaxation and search for lower electronic states in our DFT code, 3 runs (159 atoms): 17 to 27 s each on one H100.", "HSE06 in our DFT code: both charges' relaxations, the points of both curves, and the searches for lower electronic states (159 atoms): 171 s on one H100.", "HSE06 relaxation of the perfect supercell, and band edges in the primitive cell, in our DFT code (160 atoms): 16 s on one H200.", "HSE06 electron–phonon couplings with the band edges in our DFT code (159 atoms): 83 s on one H100.", "DD-r²SCAN in our DFT code: both charges' relaxations, the points of both curves, and the searches for lower electronic states (159 atoms): 207 s on one H100.", "DD-r²SCAN relaxation of the perfect supercell, and band edges in the primitive cell, in our DFT code (160 atoms): 17 s on one H200.", "HISS in our DFT code: both charges' relaxations, the points of both curves, and the searches for lower electronic states (159 atoms): 195 s on one H100.", "HISS relaxation of the perfect supercell, and band edges in the primitive cell, in our DFT code (160 atoms): 34 s on one H200.", "r²SCAN in our DFT code: both charges' relaxations, the points of both curves, and the searches for lower electronic states (159 atoms): 567 s on 32 vCPUs (Intel Xeon 6975P-C).", "r²SCAN relaxation of the perfect supercell, and band edges in the primitive cell, in our DFT code (160 atoms): 12 s on one H200."]}